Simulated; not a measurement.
{"material": "Fm-3m ScS(100) on Pnma TiB(001)", "family": "joints between two conductors", "design": {"substrate": "TiB", "film": "ScS", "fit": 1}, "method": "One abrupt interface between two stoichiometric slabs in vacuum, at 0 K, with the film strained to the substrate. Each crystal was relaxed beforehand in r²SCAN+rVV10 in VASP. The learned potential PET-MAD ranked its faces and endings, and with D3 chose the arrangement, and but for a ferromagnet set the film's thinning and inner displacements and each slab's far face, which DFT holds as they are. r²SCAN+rVV10 in our DFT code (PAW, 480 eV, dipole correction) relaxed up to 6 Å on each side of the interface, and the same atoms of each slab alone, for up to three pairs of endings. The values are those of the pair with the highest work of separation less what its two cuts cost in the potential.", "check_against_measurements": {"summary": "The works were compared with published values for 30 pairs. The 6 pairs of solid elements, whose values rest on estimated surface energies, were 0.27 J/m² off (root mean square), but the 24 of a metal on a carbide, nitride or boride, mostly measured as liquid drops and then raised by 28% (the median by which the solid metals' calculated surface energies exceed their liquids' measured surface tensions), were 1.3 J/m² too high on average, and their differences hardly beat predicting none (1.15 against 1.26 J/m²). The work functions of 41 faces, nearly all of elements, were 0.31 eV off, and 0.11 eV too low on average. Works between other compounds, and the distance, are unchecked. About a fifth of the library was added after this comparison: most of its magnets, ordered alloys and semimetals, every crystal of over 24 atoms, and those with Pr, Nd or a noble gas.", "properties": {"work of separation": {"bar": "missed, with an error in a change of 1.18 J/m², against a bar of 0.45 and 1.44 for predicting no change", "least_change_taken_as_resolved": "1.45 J/m²"}, "contact potential": {"bar": "missed, with an error in a change of 0.41 eV, against a bar of 0.30 and 0.82 for predicting no change", "least_change_taken_as_resolved": "0.45 eV"}}}, "warnings": ["Nothing tests whether the two crystals would react, or whether this interface could be grown. Other faces, endings or oxygen contents can give very different values."], "caution": "Some of these results are doubtful; see the notes after them.", "substrate": {"formula": "TiB", "space_group": "Pnma", "lattice_lengths_A": [6.101, 3.047, 4.554], "face": "(001)", "cells_in_the_ending": 1, "outer_planes_before_relaxing": "TiB, TiB at 1.1 Å, TiB at 2.3 Å", "bare_work_function_eV": 3.79}, "film": {"formula": "ScS", "space_group": "Fm-3m", "lattice_lengths_A": [5.205, 5.205, 5.205], "face": "(100)", "cells_in_the_ending": 1, "outer_planes_before_relaxing": "ScS, ScS at 2.6 Å", "bare_work_function_eV": 2.67}, "fit": "5 cells of ScS(100) on 4 of TiB(001), with [031] along [1-20], in 74.4 Å² and 146 atoms; the film is strained by +4.8% and +4.7% in the plane and −1.4% along its normal", "values": {"work_of_separation_J_per_m2": 2.13, "shortest_distance_across_A": 2.37, "contact_potential_eV": -1.11}, "standard_errors": {}, "definitions": {"work_of_separation_J_per_m2": "The energy to part the interface into two relaxed slabs, with the film still strained.", "shortest_distance_across_A": "The shortest distance between an atom of the substrate and one of the film.", "contact_potential_eV": "The film's work function less the substrate's, on the bare faces that join."}, "search": ["the learned potential PET-MAD, with D3's dispersion, relaxed 30 placings of 3 pairs of endings, and has a work of separation of 2.50 J/m² for this one", "TiB ends, before relaxing and in one cell of its face, in TiB, TiB at 1.1 Å, TiB at 2.3 Å", "ScS ends, before relaxing and in one cell of its face, in ScS, ScS at 2.6 Å"], "other_endings": ["in the same DFT with TiB ending in B, TiB at 1.0 Å, TiB at 2.2 Å, which ranks 0.19 J/m² behind: contact potential −1.21 eV and work of separation 2.14 J/m²", "in the same DFT with TiB ending in TiB, TiB at 1.3 Å, TiB at 2.3 Å, which ranks 0.21 J/m² behind: contact potential −0.93 eV and work of separation 1.83 J/m²"], "bonding": "shortest distance across 2.37 Å (Sc–B, the film's atom first); contacts within 1.17 times their covalent radii and 0.7 Å of both atoms' shortest: Sc–B 12.1 per nm² at 2.37–2.95 Å, S–Ti 9.4 per nm² at 2.48–2.94 Å, Sc–Ti 10.8 per nm² at 2.82–3.13 Å", "structure": {"cell_A": [[6.094, 6.101, 0.0], [-6.094, 6.101, 0.0], [0.0, 0.0, 38.4]], "symbols": "Ti B B Ti Ti B B Ti Ti B B Ti Ti B B Ti Ti B B Ti Ti B B Ti Ti B B Ti Ti B B Ti Ti B B Ti Ti B B Ti Ti B B Ti Ti B B Ti Ti B B Ti Ti B B Ti Ti B B Ti Ti B B Ti Ti B B Ti Ti B B Ti Ti B B Ti Ti B B Ti Ti B B Ti Ti B B Ti Ti B B Ti Ti B B Ti Sc S Sc S Sc S Sc S Sc S Sc S Sc S Sc S Sc S Sc S Sc S Sc S Sc S Sc S Sc S Sc S Sc S Sc S Sc S Sc S Sc S Sc S Sc S Sc S Sc S", "substrate_atoms": 96, "positions_from_the_learned_potential_A": [[-0.76, 10.37, 6.74], [3.81, 5.84, 7.02], [-0.76, 6.3, 7.69], [-2.29, 8.05, 7.85], [3.81, 4.99, 9.07], [-0.76, 9.32, 9.11], [-2.29, 8.96, 10.02], [-0.76, 7.18, 10.13], [-0.76, 10.23, 11.3], [3.81, 5.92, 11.4], [-0.76, 6.28, 12.3], [-2.29, 8.07, 12.4], [3.81, 5.02, 13.57], [-0.76, 9.33, 13.67], [-2.29, 8.97, 14.57], [-0.76, 7.18, 14.69], [-0.76, 10.23, 15.82], [3.81, 5.91, 15.94], [-0.76, 6.28, 16.87], [-2.3, 8.04, 16.9], [3.83, 5.02, 18.14], [-0.77, 9.32, 18.24], [-2.3, 8.91, 18.93], [-0.83, 7.17, 19.15], [2.28, 4.27, 6.74], [0.76, 5.84, 7.02], [-3.81, 6.3, 7.69], [0.76, 1.95, 7.85], [0.76, 4.99, 9.07], [2.28, 3.22, 9.11], [0.76, 2.86, 10.02], [-3.81, 7.18, 10.13], [2.29, 4.13, 11.3], [0.76, 5.92, 11.4], [-3.81, 6.28, 12.3], [0.76, 1.97, 12.4], [0.76, 5.02, 13.57], [2.29, 3.23, 13.67], [0.76, 2.87, 14.57], [-3.81, 7.19, 14.67], [2.29, 4.14, 15.84], [0.77, 5.91, 15.97], [-3.81, 6.29, 16.84], [0.77, 1.97, 16.91], [0.78, 5.04, 18.18], [2.3, 3.26, 18.23], [0.78, 2.91, 18.97], [-3.85, 7.22, 19.18], [-3.81, 4.27, 6.74], [-5.33, 5.84, 7.02], [2.28, 6.3, 7.69], [0.76, 8.05, 7.85], [0.76, 11.09, 9.07], [2.28, 9.32, 9.11], [0.76, 8.96, 10.02], [2.29, 7.18, 10.13], [-3.81, 4.13, 11.3], [-5.33, 5.92, 11.4], [2.29, 6.28, 12.3], [0.76, 8.07, 12.4], [0.76, 11.12, 13.57], [2.29, 9.33, 13.67], [0.76, 8.96, 14.57], [2.28, 7.18, 14.69], [-3.81, 4.13, 15.84], [-5.33, 5.91, 15.9], [2.3, 6.28, 16.88], [0.77, 8.05, 16.96], [0.75, 11.11, 18.04], [2.27, 9.36, 18.26], [0.71, 8.99, 19.07], [2.29, 7.3, 19.23], [-0.76, 4.27, 6.74], [-2.29, 5.84, 7.02], [5.33, 6.3, 7.69], [3.81, 8.05, 7.85], [-2.29, 4.99, 9.07], [-0.76, 3.22, 9.11], [-2.29, 2.86, 10.02], [-0.76, 1.08, 10.13], [-0.76, 4.13, 11.3], [-2.28, 5.92, 11.4], [5.33, 6.28, 12.3], [3.81, 8.07, 12.4], [-2.29, 5.02, 13.57], [-0.76, 3.23, 13.67], [-2.29, 2.87, 14.57], [-0.76, 1.09, 14.67], [-0.76, 4.15, 15.84], [-2.28, 5.9, 15.96], [5.33, 6.28, 16.83], [3.81, 8.06, 16.9], [-2.32, 5.03, 18.17], [-0.75, 3.27, 18.22], [-2.25, 2.85, 18.91], [-0.71, 1.14, 19.09], [3.76, 6.47, 31.4], [-1.11, 10.13, 31.66], [-1.11, 10.13, 29.02], [3.76, 6.47, 28.96], [3.76, 6.47, 26.43], [-1.12, 10.13, 26.43], [-1.16, 10.14, 23.94], [3.74, 6.47, 23.96], [3.84, 6.42, 21.52], [-1.15, 10.24, 21.49], [-4.77, 5.25, 31.4], [2.54, 8.91, 31.66], [2.55, 8.91, 29.02], [-4.77, 5.25, 28.96], [-4.77, 5.25, 26.43], [2.54, 8.91, 26.43], [2.54, 8.9, 23.95], [-4.73, 5.24, 23.8], [-4.76, 4.86, 20.89], [2.68, 8.78, 21.49], [2.54, 2.81, 31.4], [-2.33, 6.47, 31.66], [-2.33, 6.47, 29.02], [2.54, 2.81, 28.96], [2.54, 2.81, 26.43], [-2.33, 6.47, 26.43], [-2.37, 6.43, 23.85], [2.51, 2.81, 23.73], [2.48, 3.53, 20.81], [-2.36, 6.06, 20.82], [0.1, 7.69, 31.4], [1.32, 5.25, 31.66], [1.33, 5.25, 29.02], [0.1, 7.69, 28.96], [0.1, 7.69, 26.43], [1.32, 5.25, 26.43], [1.29, 5.29, 23.8], [0.04, 7.68, 23.93], [0.25, 8.12, 21.5], [1.08, 5.73, 20.87], [-1.11, 4.03, 31.4], [0.11, 1.59, 31.66], [0.11, 1.59, 29.02], [-1.11, 4.03, 28.96], [-1.12, 4.03, 26.43], [0.1, 1.59, 26.43], [0.12, 1.59, 23.86], [-1.09, 4.06, 23.76], [-0.94, 3.8, 20.72], [0.18, 1.35, 21.37]], "relaxed_positions_A": [[-0.76, 10.37, 6.74], [3.81, 5.84, 7.02], [-0.76, 6.3, 7.69], [-2.29, 8.05, 7.85], [3.81, 4.99, 9.07], [-0.76, 9.32, 9.11], [-2.29, 8.96, 10.02], [-0.76, 7.18, 10.13], [-0.76, 10.23, 11.3], [3.81, 5.92, 11.4], [-0.76, 6.28, 12.3], [-2.29, 8.07, 12.4], [3.81, 5.02, 13.57], [-0.76, 9.33, 13.67], [-2.28, 8.97, 14.57], [-0.76, 7.19, 14.7], [-0.77, 10.24, 15.84], [3.8, 5.92, 15.97], [-0.76, 6.27, 16.89], [-2.3, 8.04, 16.9], [3.86, 5.03, 18.17], [-0.77, 9.32, 18.23], [-2.31, 8.92, 18.93], [-0.84, 7.21, 19.19], [2.28, 4.27, 6.74], [0.76, 5.84, 7.02], [-3.81, 6.3, 7.69], [0.76, 1.95, 7.85], [0.76, 4.99, 9.07], [2.28, 3.22, 9.11], [0.76, 2.86, 10.02], [-3.81, 7.18, 10.13], [2.29, 4.13, 11.3], [0.76, 5.92, 11.4], [-3.81, 6.28, 12.3], [0.76, 1.97, 12.4], [0.76, 5.02, 13.57], [2.29, 3.23, 13.67], [0.76, 2.87, 14.57], [-3.81, 7.19, 14.67], [2.29, 4.16, 15.85], [0.76, 5.91, 15.99], [-3.81, 6.3, 16.84], [0.76, 1.98, 16.91], [0.77, 5.03, 18.18], [2.29, 3.26, 18.22], [0.79, 2.89, 18.99], [-3.85, 7.19, 19.17], [-3.81, 4.27, 6.74], [-5.33, 5.84, 7.02], [2.28, 6.3, 7.69], [0.76, 8.05, 7.85], [0.76, 11.09, 9.07], [2.28, 9.32, 9.11], [0.76, 8.96, 10.02], [2.29, 7.18, 10.13], [-3.81, 4.13, 11.3], [-5.33, 5.92, 11.4], [2.29, 6.28, 12.3], [0.76, 8.07, 12.4], [0.76, 11.12, 13.57], [2.29, 9.33, 13.67], [0.76, 8.97, 14.57], [2.28, 7.19, 14.7], [-3.81, 4.14, 15.85], [-5.33, 5.93, 15.91], [2.3, 6.29, 16.9], [0.77, 8.05, 16.97], [0.75, 11.11, 18.02], [2.27, 9.37, 18.31], [0.71, 8.95, 19.07], [2.31, 7.3, 19.32], [-0.76, 4.27, 6.74], [-2.29, 5.84, 7.02], [5.33, 6.3, 7.69], [3.81, 8.05, 7.85], [-2.29, 4.99, 9.07], [-0.76, 3.22, 9.11], [-2.29, 2.86, 10.02], [-0.76, 1.08, 10.13], [-0.76, 4.13, 11.3], [-2.28, 5.92, 11.4], [5.33, 6.28, 12.3], [3.81, 8.07, 12.4], [-2.29, 5.02, 13.57], [-0.76, 3.23, 13.67], [-2.29, 2.87, 14.57], [-0.77, 1.09, 14.67], [-0.76, 4.15, 15.85], [-2.28, 5.9, 15.97], [5.33, 6.3, 16.84], [3.81, 8.06, 16.91], [-2.31, 5.04, 18.19], [-0.75, 3.27, 18.23], [-2.25, 2.85, 18.94], [-0.71, 1.13, 19.17], [3.78, 6.38, 31.53], [-1.1, 10.04, 31.79], [-1.09, 10.05, 29.15], [3.78, 6.38, 29.09], [3.78, 6.38, 26.56], [-1.1, 10.04, 26.56], [-1.11, 10.04, 24.03], [3.77, 6.36, 24.08], [3.89, 6.3, 21.62], [-1.09, 10.09, 21.56], [-4.75, 5.16, 31.53], [2.56, 8.82, 31.79], [2.57, 8.83, 29.15], [-4.75, 5.16, 29.09], [-4.75, 5.16, 26.56], [2.56, 8.82, 26.56], [2.48, 8.72, 24.04], [-4.72, 5.16, 23.95], [-4.71, 4.68, 20.74], [2.75, 8.69, 21.58], [2.56, 2.72, 31.53], [-2.31, 6.38, 31.79], [-2.31, 6.39, 29.15], [2.56, 2.72, 29.09], [2.56, 2.72, 26.56], [-2.32, 6.38, 26.56], [-2.31, 6.34, 23.99], [2.53, 2.72, 23.86], [2.48, 3.44, 20.81], [-2.35, 6.02, 20.8], [0.12, 7.6, 31.53], [1.34, 5.16, 31.79], [1.35, 5.17, 29.15], [0.12, 7.6, 29.09], [0.12, 7.6, 26.56], [1.34, 5.16, 26.56], [1.33, 5.28, 23.84], [0.06, 7.59, 24.07], [0.34, 7.95, 21.65], [1.19, 5.63, 21.02], [-1.1, 3.94, 31.53], [0.12, 1.5, 31.79], [0.13, 1.5, 29.15], [-1.1, 3.94, 29.09], [-1.1, 3.94, 26.56], [0.12, 1.5, 26.56], [0.09, 1.47, 23.96], [-1.07, 3.97, 23.89], [-0.94, 3.75, 20.74], [0.18, 1.3, 21.47]], "largest_force_eV_per_A": 0.085}, "notes_on_the_results": {"known_limit": "Where a line on other endings gives only their values, their warnings weren't printed. Such an ending may have a field, charge in its bands, next to no gap or rearranged atoms, as about half of those in a test of junctions did. "}, "run_times": ["structure search with the learned potential PET-MAD and D3 (146 atoms): 271 s on 16 vCPUs (AMD EPYC).", "r²SCAN+rVV10 relaxation of a slab in our DFT code, 7 runs (50 to 146 atoms): 49 to 834 s each on 16 vCPUs (AMD EPYC, Intel Xeon).", "r²SCAN+rVV10 single point of a slab in our DFT code, 7 runs (50 to 146 atoms): 30 to 275 s each on 16 vCPUs (AMD EPYC, Intel Xeon)."]}